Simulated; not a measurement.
{"formula": "ZrTaCo2Ir2Zn2", "space_group": "P-4m2", "property": "optical response and colour of a metal", "method": {"name": "r²SCAN", "program": "dft", "known_error": "In our tests on 21 metals, its reflectance near 633 nm missed the measured one by 4 percentage points in the median, but by 19 to 28 in copper, TiN and AuAl₂, and in an earlier test by 38 in VN."}, "notes": ["The spectrum is that of independent particles, without local fields or spin–orbit coupling. The free electrons' damping isn't calculated, but taken as 0.1 eV. The transitions between bands are smeared by 0.1 eV, and their lifetimes, which would smooth peaks and dips, are left out.", "A reflectance is a flat surface's at normal incidence, and the colour is that of its mirror reflection in daylight. They and ε are means over polarisations. The film is free-standing and has that mean ε, and the sunlight is AM1.5G. The sphere is far smaller than the wavelength, and a value for a range is a mean over photon energy. The dip is the lowest clear local minimum from 390 to 750 nm, and its place is only rough.", "These are the figures of the magnetic order that is given, and can change much with that order. The plasma energy and colour can be far off if the moments are false.", "The lowest plasmon is taken as the first energy at which ε₁ rises through zero with an ε₂ under 2, or under 5 if that zero is sharp. The strongest peak of energy loss can lie far higher. Over 8 eV ε₁ often grazes zero, so the plasmon can be many eV wide, and another zero could have counted. Its energy hasn't been tested against measurement.", "The remaining notes are on the crystal's structure and ground state.", "r²SCAN puts the magnetic metals Cr, Fe and Co too low in energy beside many of their compounds, so one that has been made can seem unstable, most of all where that element is among its competing phases.", "r²SCAN can give a metal moments that are too large, or that the real one lacks, and can choose the wrong order."], "structure": {"cell": {"a": 4.346, "c": 6.149}, "sites": [["Zr", "1a", 0, 0, 0], ["Ta", "1c", 0.5, 0.5, 0.5], ["Co", "2g", 0, 0.5, 0.2597], ["Ir", "2g", 0, 0.5, 0.7391], ["Zn", "1b", 0.5, 0.5, 0], ["Zn", "1d", 0, 0, 0.5]], "relaxed_in": "r²SCAN", "starting_structure": "a calculated one from the Open Quantum Materials Database"}, "values": {"unscreened_plasma_energy_of_free_electrons_eV": 3.76, "least_unscreened_plasma_energy_over_polarisations_eV": 3.51, "polarisation_of_plasmon_and_onset": "none, as they are those of the mean ε", "lowest_plasmon_eV": 15.65, "interband_onset_eV": null, "reflectance_percent": {"450 nm": 46, "550 nm": 49, "633 nm": 48, "650 nm": 48}, "permittivity_at_633_nm": {"ε1": 11, "ε2": 18}, "dip_in_reflectance": {"wavelength_nm": 420, "reflectance_percent": 44}, "interband_ε2": {"0.5 eV": 26, "0.75 eV": 36, "1 eV": 28, "1.25 eV": 17, "1.5 eV": 17, "2 eV": 18, "3 eV": 16, "5 eV": 11}, "colour_CIELAB": {"L*": 75, "a*": -3, "b*": 3, "C*": 4}, "sunlight_absorbed_by_an_opaque_piece_percent": 49, "daylight_through_a_10_nm_film_percent": 22, "width_of_hyperbolic_range_eV": 0.0, "absorption_of_a_small_sphere_in_water_um2_per_um3": {"400 to 700 nm": 10, "700 to 1350 nm": 5.3}, "mean_interband_ε2_from_800_to_2500_nm": 25}, "ground_state": {"method": "r²SCAN", "program": "dft", "energy_above_hull_meV_per_atom": 38, "magnetic_order": "antiferromagnetic"}, "notes_on_the_results": {"notes": ["The free electrons' plasma energy is 3.76 eV (3.9 across c and 3.5 along c). The mean ε₁ first rises through zero at 0.60 eV, but with an ε₂ of 36 that is too damped to count as a plasmon. The lowest zero that is sharp, or has little loss, is the plasmon at 15.65 eV.", "Up to 8 eV, the mean ε₂ of the transitions between bands has local peaks of 36 at 0.8 eV, 21 at 2.3 eV and 25 at 3.6 eV. It is already over 1 at 0.3 eV, the lowest energy that is looked at, so no onset is given. A clear window, in which it stays under 1 just above the plasmon, is looked for only where the plasmon lies under 5 eV.", "The absorption of a small sphere of it in water has no strong, clear peak between 0.5 and 5 eV, but rises to 48 μm² per μm³ by 5 eV. The sphere's plasmon needs ε₁ near −3.5 and a small ε₂.", "From 3.76 eV to 3.84 eV, ε₁ is negative for one polarisation and positive for another, and that is the widest of several such stretches. But to count as hyperbolic it has to be larger in size than ε₂ in both, and no such range is 0.05 eV wide. Within that stretch it comes nearest at 3.78 eV, where ε is 1.1 + 23i across c and −1.1 + 25i along c."]}, "run_times": {"this_property": ["r²SCAN single point with independent-particle optics (8 atoms, 720 k-points, 180-point k-mesh for the optics, 127 bands, k·p interpolation between the k-points, spin-polarised): 84 s on 16 vCPUs (AMD EPYC)."]}}